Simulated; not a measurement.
{"formula": "GdMo2Al4", "space_group": "I4/mmm", "property": "Mössbauer parameters", "of": {"nucleus": "155Gd"}, "method": {"name": "r²SCAN", "program": "dft", "known_error": "In our tests its isomer shifts missed 17 measured ones by 0.02 mm/s on average, of a range of 0.7."}, "notes": ["The parameters are for atoms at rest. Velocities are for the γ ray of 86.5 keV. The coupling is eQVzz, for the ground level's tabulated quadrupole moment Q of +1270 mb (Stone, IAEA, INDC(NDS)-0833, 2021).", "The isomer shift is against a source in SmPd₃, from the density at the nucleus by a straight line that is fitted to the measured shifts of 17 sites. Thirteen of those sites are in closely related silicides, and none is in an oxide. In our tests on three metals, Vzz was 0.4 to 1.6 times the measured one.", "Spin–orbit coupling is left out, which can move the gradients at and beside Gd. In our tests it moved some heavy elements' by next to nothing, and Bi's in Bi₂Se₃ by over half.", "The gradients are those of the magnetic state, whose order, uneven filling of the orbitals or slight distortion can give a site a gradient or an asymmetry that the structure's symmetry forbids.", "The remaining notes are on the crystal's structure and ground state.", "r²SCAN can choose the wrong magnetic order in a metal."], "structure": {"cell": {"a": 6.739, "c": 5.337}, "sites": [["Gd", "2a", 0, 0, 0], ["Mo", "4d", 0, 0.5, 0.25], ["Al", "8h", 0.3058, 0.3058, 0]], "relaxed_in": "r²SCAN", "starting_structure": "a calculated one from the Open Quantum Materials Database"}, "values": {"sites": {"Gd": {"isomer_shift_mm_per_s": 0.44, "quadrupole_coupling_mm_per_s": 1.43, "Vzz_1e21_V_per_m2": 3.25, "asymmetry": 0, "Vzz_axis": "along c"}}}, "ground_state": {"method": "r²SCAN", "program": "dft", "energy_above_hull_meV_per_atom": 27, "magnetic_order": "ferromagnetic"}, "notes_on_the_results": {"notes": ["No hyperfine field is given, since in our tests at Eu and Gd its contact part was 3 to 8 times the whole measured field."]}, "run_times": {"this_property": ["r²SCAN single point with electric field gradients, 2 runs (7 atoms, spin-polarised): 37 s (1,536 k-points) and 87 s (15×15×15 k-mesh) on 16 vCPUs (AMD EPYC)."]}}